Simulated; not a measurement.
{"formula": "CsLiMo3O10", "space_group": "Pnma", "property": "band gap", "method": {"name": "HSE06, without phonons or spin–orbit coupling, but for the values that name the coupling", "program": "dft"}, "notes": ["HSE06's band edges were sought on its k-mesh, at points where the ground state's bands lie at or near their edges, and where its own levels pointed to a narrower gap. So a place that symmetry doesn't fix is usually taken from those bands, and is only rough.", "Coordinates of k are in the reciprocal axes of the conventional cell."], "structure": {"cell": {"a": 8.76, "b": 7.558, "c": 14.004}, "sites": [["Cs", "4c", 0.0937, 0.25, 0.1022], ["Li", "4c", 0.0593, 0.25, 0.8456], ["Mo", "4c", 0.1722, 0.25, 0.5983], ["Mo", "8d", 0.1339, 0.5001, 0.4023], ["O", "4c", 0.137, 0.25, 0.4353], ["O", "4c", 0.1465, 0.25, 0.7195], ["O", "4c", 0.3688, 0.25, 0.5823], ["O", "4c", 0.4177, 0.25, 0.9173], ["O", "8d", 0.0952, 0.0281, 0.2844], ["O", "8d", 0.1144, 0.0145, 0.5632], ["O", "8d", 0.173, 0.0471, 0.9068]], "relaxed_in": "r²SCAN", "starting_structure": "a measured one from the Crystallography Open Database"}, "values": {"band_gap_eV": 4.17, "gap_type": "indirect", "valence_top_at": "Γ", "conduction_bottom_at": "zone-boundary point k = (0, 0.5, 0.5)", "least_direct_gap_eV": 4.39, "least_direct_gap_at": "near k = (0.02, 0.42, 0.11)", "band_gap_with_spin_orbit_eV": 4.15}, "ground_state": {"method": "r²SCAN", "program": "dft", "energy_above_hull_meV_per_atom": 1, "band_gap_eV": 3.08, "magnetic_order": "none"}, "notes_on_the_results": {"notes": ["The gap with spin–orbit coupling is HSE06's, less the 0.02 eV that the coupling takes from the gap in r²SCAN on this structure."], "on_the_method": {"known_error": "In our tests on 35 oxides of early transition metals to which it gave over 4 eV, HSE06's gap was always wider than the measured one, mostly an edge of absorption, by 1.0 eV on average."}}, "run_times": {"this_property": ["HSE06 single point with band energies (60 atoms, 8 k-points, bands at 5 k-points): 50 s on 32 vCPUs (AMD EPYC).", "r²SCAN+SOC single point with band energies (60 atoms, 12 k-points, with a search for the band edges over many further k-points): 60 s on 16 vCPUs (Intel Xeon).", "Together these used 43 vCPU-minutes.", "Of these, the runs added for a study of the band edges with spin–orbit coupling (methods run: r²SCAN+SOC) used 16 vCPU-minutes.", "A calculation may also rest on runs that weren't added for it."]}}